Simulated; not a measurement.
{"reaction": "GaH2(iBu) → GaH2 + iBu", "what": "Loss of iBu from dihydrido(isobutyl)gallium as a radical, in the gas", "ligands": {"iBu": "isobutyl"}, "about": "Each species is calculated as one uncharged molecule in vacuum, in its lowest form found, whatever its form in a real solid, liquid or vapour. Molecules are chosen to fill series, and some have never been made.", "series": ["Loss of iBu from MH2(iBu) as a radical, in the gas", "Loss of X from GaH2X as a radical, in the gas", "Loss of iBu from Ga(iBu)Z2 as a radical, in the gas"], "method": {"program": "The DFT code, in Gaussian basis sets, with all electrons and scalar relativity (X2C).", "structures": "Shapes, conformers and spins were searched with the learned potential OrbMol-v2. The lowest few of each spin were then relaxed in PBE0-D3(BJ), which also gave the harmonic vibrations. That used x2c-TZVPPall on C and H, and the energies' basis on other atoms.", "energies": "Single points on those structures, each with a search for lower electronic states, in x2c-TZVPPall (quadruple zeta from K on) with added diffuse functions, and with no counterpoise correction. Open shells are unrestricted, and so is a singlet where that lowers it. Each species has the spin that is lowest in ωB97M-V, which is the main method. ωB97M(2) is a double hybrid.", "CCSD(T)": "On restricted Hartree–Fock orbitals, in x2c-TZVPPall, plus MP2's change on going to x2c-QZVPPall with added diffuse functions. Hf to Hg instead have cc-pwCVTZ-PP and cc-pwCVQZ-PP, with core potentials. The valence is correlated, with any shells just under it, and the rest is frozen. It isn't extrapolated to a complete basis.", "thermal_terms": "An ideal gas at 1 bar, of rigid rotors with PBE0-D3(BJ)'s unscaled harmonic vibrations. The entropy of modes under about 100 cm⁻¹ is damped by Grimme's formula. Only one conformer counts, so entropies and free energies of floppy molecules are rough. All the methods share these terms, and the spin–orbit shift.", "charges_and_bond_orders": "Intrinsic charges and spin populations come from the DFT code's own form of intrinsic atomic orbitals, and bond orders are Wiberg–Mayer indices in similar orbitals.", "spin_orbit_coupling": "Only degenerate radicals' first-order lowering is counted, from their PBE0 orbitals, or for a free atom from the DFT code's built-in PBE atom."}, "check_against_measurements": "This reaction counts as unchecked, as the check had too few cases like it. On 36 measured main-group bond enthalpies (nearly all to H, halogens or alkyls, and none of them to Ga or In), ωB97M-V is off by a mean of 10 kJ/mol (3.1%), and passes the marks that were set beforehand.", "check_of_the_search": "Of 139 random reactions that were searched again, with 2.5 times the effort and other random starts, 0 of 263 species and 2 of 32 saddles came out over 4 kJ/mol lower. The largest fall in a barrier was 41 kJ/mol (13%). The reaction enthalpies moved by a mean of 0.1 kJ/mol (0.04%). That leaves out 1 whose repeat hadn't ended.", "products_less_reactants": {"enthalpy_at_298_K_kJ_per_mol": {"ωB97M-V": 301.5, "PBE0-D3(BJ)": 290.7, "r²SCAN-D4": 276.8, "ωB97M(2)": 307.8, "CCSD(T)": 307.6}, "agreement": "The 5 values agree on its sign. They span 31 kJ/mol, or 10% of ωB97M-V's.", "its_parts_kJ_per_mol": {"ωB97M-V electronic energy": 316.5, "spin–orbit shift": 0.0, "PBE0-D3(BJ) zero-point energy": -19.8, "heating to 298 K": 4.8}, "PBE0-D3(BJ)_entropy_at_298_K_J_per_mol_K": 175, "ωB97M-V_Gibbs_energy_at_1_bar_kJ_per_mol": {"298 K": 249, "500 K": 213, "700 K": 177}, "D3(BJ)_dispersion's_part_of_PBE0's_value_kJ_per_mol": 8.8}, "the_broken_bond_in_PBE0-D3(BJ)": {"ligand": "iBu", "distances_Å": {"Ga–C": 1.965}, "bond_order": 0.91, "relaxed_force_constant_N_per_m": 223, "ligand's_intrinsic_charge_e": -0.25, "ligand's_Bader_charge_e": -0.39, "electronic_energy_to_part_the_unrelaxed_fragments_kJ_per_mol": 342, "their_relaxation_afterwards_kJ_per_mol": {"the rest": -1, "the ligand": -36}}, "ceilings_on_the_rate": {"method": "A rough ceiling, as no path was searched: the equilibrium constant, times the rate at which the two products would rejoin if every collision of hard spheres 5 Å across did so, and at most kT/h. A barrier to rejoining, a change of spin or the need to line up makes the real rate lower, perhaps by powers of ten. It's the forward rate alone, in the high-pressure limit, so a small molecule at a reactor's pressure can be far slower, and a surface far faster. The rates aren't checked against measurements, and an error of 10 kJ/mol changes one 8-fold at 300 °C. The methods share their entropies, whose error can be tenfold too, and isn't in the spread.", "200 °C": {"log10_of_the_rate_per_s": {"ωB97M-V": -14.2, "PBE0-D3(BJ)": -13.0, "r²SCAN-D4": -11.5, "ωB97M(2)": -14.9, "CCSD(T)": -14.9}, "spread_across_methods_in_powers_of_ten": 3.4, "in_ωB97M-V": {"set_by": "the products' parting", "ΔH_kJ_per_mol": 301, "log10_of_the_prefactor_of_exp(−ΔH/RT)_per_s": 19.0}}, "300 °C": {"log10_of_the_rate_per_s": {"ωB97M-V": -8.4, "PBE0-D3(BJ)": -7.5, "r²SCAN-D4": -6.2, "ωB97M(2)": -9.0, "CCSD(T)": -9.0}, "spread_across_methods_in_powers_of_ten": 2.8, "in_ωB97M-V": {"set_by": "the products' parting", "ΔH_kJ_per_mol": 301, "log10_of_the_prefactor_of_exp(−ΔH/RT)_per_s": 19.0}}, "400 °C": {"log10_of_the_rate_per_s": {"ωB97M-V": -4.4, "PBE0-D3(BJ)": -3.5, "r²SCAN-D4": -2.5, "ωB97M(2)": -4.9, "CCSD(T)": -4.8}, "spread_across_methods_in_powers_of_ten": 2.4, "in_ωB97M-V": {"set_by": "the products' parting", "ΔH_kJ_per_mol": 300, "log10_of_the_prefactor_of_exp(−ΔH/RT)_per_s": 18.9}}}, "species": [{"species": "GaH2(iBu)", "name": "dihydrido(isobutyl)gallium", "formula": "C4H11Ga", "spin": "singlet", "starts_relaxed": {"by the learned potential": 32, "by DFT, until clearly higher": 3}, "in_PBE0-D3(BJ)": {"bonds_to_the_centre": [{"ligand": "H", "count": 2, "distances_Å": {"Ga–H": 1.56}, "bond_order": 0.93, "relaxed_force_constant_N_per_m": 220, "ligand's_intrinsic_charge_e": -0.17}, {"ligand": "iBu", "count": 1, "distances_Å": {"Ga–C": 1.965}, "bond_order": 0.91, "relaxed_force_constant_N_per_m": 223, "ligand's_intrinsic_charge_e": -0.25}], "angles_degrees": {"C–Ga–H": [118, 123], "H–Ga–H": [118]}, "centre's_charge_e": {"intrinsic": 0.57, "Bader": 1.21}, "dipole_moment_D": 0.98, "highest_filled_level_eV": -7.46, "orbital_gap_eV": 6.14, "zero_point_energy_kJ_per_mol": 352.4, "entropy_at_298_K_J_per_mol_K": 363, "strongest_harmonic_infrared_bands_[cm⁻¹,km/mol]": [[724, 73], [773, 182], [1951, 431], [3104, 67], [3115, 62]], "atoms_Å": "Ga 0.000 0.000 0.000; H -1.008 -1.111 0.429; H 0.070 0.391 -1.510; C -0.272 0.824 3.308; C 1.108 0.542 2.732; C 1.496 -0.914 2.940; C 1.185 0.935 1.259; H -0.549 1.873 3.181; H -1.032 0.213 2.811; H -0.313 0.593 4.375; H 1.828 1.158 3.285; H 2.496 -1.118 2.548; H 0.792 -1.579 2.430; H 1.491 -1.180 3.999; H 2.204 0.797 0.876; H 0.979 2.005 1.134"}}, {"species": "GaH2", "name": "gallium dihydride", "formula": "H2Ga", "spin": "doublet", "⟨S²⟩_in_ωB97M-V": 0.752, "starts_relaxed": {"by the learned potential": 8, "by DFT, until clearly higher": 3}, "in_PBE0-D3(BJ)": {"bonds_to_the_centre": [{"ligand": "H", "count": 2, "distances_Å": {"Ga–H": 1.58}, "bond_order": 0.95, "relaxed_force_constant_N_per_m": 196, "ligand's_intrinsic_charge_e": -0.14}], "angles_degrees": {"H–Ga–H": [121]}, "centre's_charge_e": {"intrinsic": 0.29, "Bader": 0.75}, "centre's_intrinsic_spin_population": 0.84, "dipole_moment_D": 0.19, "highest_filled_level_eV": -5.59, "orbital_gap_eV": 3.2, "zero_point_energy_kJ_per_mol": 26.4, "entropy_at_298_K_J_per_mol_K": 225, "strongest_harmonic_infrared_bands_[cm⁻¹,km/mol]": [[737, 116], [1803, 93], [1872, 370]], "atoms_Å": "Ga 0.000 0.000 0.000; H -1.482 -0.367 0.408; H 0.833 -0.936 -0.963"}}, {"species": "iBu", "name": "isobutyl radical", "formula": "C4H9", "smiles": "[CH2]C(C)C", "spin": "doublet", "⟨S²⟩_in_ωB97M-V": 0.753}], "run_times": ["search over shapes, conformers and spins, with the learned potential OrbMol-v2, 3 runs (3 to 16 atoms): 20 to 89 s each on 4 vCPUs (AMD EPYC).", "PBE0-D3(BJ) relaxations and vibrations, in the DFT code (16 atoms): 187 s on 8 vCPUs (AMD EPYC).", "single points in four functionals, with PBE0's charges and bond orders, in the DFT code (16 atoms): 75 s on 8 vCPUs (AMD EPYC).", "PBE0-D3(BJ) relaxations and vibrations, in the DFT code, 2 runs (3 to 13 atoms): 43 to 53 s each on 4 vCPUs (AMD EPYC).", "single points in four functionals, with PBE0's charges and bond orders, in the DFT code, 2 runs (3 to 13 atoms): 19 to 35 s each on 4 vCPUs (AMD EPYC).", "CCSD(T) in a triple-zeta basis, and MP2 in a quadruple-zeta one, in the DFT code (16 atoms): 130 s on 16 vCPUs (Intel Xeon).", "CCSD(T) in a triple-zeta basis, and MP2 in a quadruple-zeta one, in the DFT code (3 atoms): 11 s on 4 vCPUs (AMD EPYC).", "CCSD(T) in a triple-zeta basis, and MP2 in a quadruple-zeta one, in the DFT code (13 atoms): 80 s on 8 vCPUs (AMD EPYC).", "PBE0-D3(BJ) single points of the two unrelaxed fragments, in the DFT code (3 atoms): 12 s on 4 vCPUs (AMD EPYC)."]}